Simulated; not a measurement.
{"material": "amorphous SiO₂/largely crystalline HfO₂ with an oxide layer of 75% Ge and 25% Gd", "family": "dipole layers between amorphous silica and largely crystalline hafnia", "design": {"dopant": "Gd", "codopant": "Ge", "share": 75}, "added_cations_1e14_per_cm2": {"Gd": 1.81, "Ge": 5.44}, "method": "Learned potentials made this structure. NEP89 quenched the two films, and PET-MAD relaxed them, and then, with every mass set to 25 u, melted the middle of the stack at 5000 K, held it at 3200 K for 4.5 ps, cooled it to 1400 K in 9 ps and then to 100 K, and relaxed it. r²SCAN in VASP at 420 eV (PAW, Γ point, dipole correction) then relaxed it for up to 12 steps, towards 0.12 eV/Å. Atoms tagged 0 stayed where the potentials put them, and those tagged 2 moved as one body. A threshold shift is the vacuum step of a blank, which is the same stack with a layer of HfO₂, less this stack's. The learned potential is poor for open 4f shells, so it melted Y in place of Gd, and only the DFT relaxation tells the two apart. There Gd is trivalent, with its 4f electrons held in the core, so their levels are left out of the gap. Our DFT code has no PAW file of Eu, Gd or Yb with 4f in the core, so VASP calculated these cells. The undoped ones are our DFT code's.", "check_against_measurements": "This method missed its check: for six elements, differences between mean shifts were 0.32 V off, where 0.25 was allowed and predicting no change gives 0.44. That supports a large change's direction, and not its size. The other quantities are unchecked. Measured with Gd alone, in other stacks: about −0.35 V from a cap of unknown dose, though +0.11 V without the gate's silicon overlayer (Caraveo-Frescas et al., Applied Physics Letters, 2012). No measured shift was compared for Ge.", "limits": "There is no silicon channel, gate metal or fixed charge, and the layer was put at the interface by hand. The potentials have no explicit long-range electrostatics. PET-MAD's energies favour large dipoles more than r²SCAN's do, so it probably exaggerates differences between layers. The slab's free faces can set its gap. The melt's height is fixed by an assumed volume for each oxide, which the added thickness mostly repeats.", "note": "This is one small glass. Its step scatters from glass to glass by 0.6 to 1.2 V, depending on the layer, so only the mean of many is a prediction. A state's shares are of its weight inside VASP's PAW spheres, and another division would give other shares.", "zero_of_the_shifts": "The blank only adds HfO₂ to HfO₂, which should shift nothing, yet its vacuum step lies 0.26 ± 0.05 V from that of the stack with no layer, for an unknown cause. So the zero of these shifts is unsure by about that much, and those from the blank were mostly more negative than the measured ones. This layer's mean shift is negative from the blank and positive from the stack with no layer, so the calculation doesn't show which way it moves a threshold.", "threshold_shift_of_all_cells_V": {"mean": -0.176, "standard_error": 0.08, "cells": 125, "mean_from_the_stack_with_no_layer": 0.092}, "r2SCAN": {"vacuum_step_hafnia_less_silica_eV": -0.234, "slab_gap_eV": 3.466, "highest_filled_state_shares": {"O": 0.94, "Si": 0.0, "Hf": 0.05, "Ge": 0.0, "Gd": 0.0}, "lowest_empty_state_shares": {"O": 0.48, "Si": 0.1, "Hf": 0.1, "Ge": 0.28, "Gd": 0.04}, "threshold_shift_V": -1.621, "largest_force_left_eV_per_angstrom": 0.618, "dopants": {"Gd": {"effective_coordination_number": 5.13, "oxygen_bond_angstrom": 2.307, "share_of_its_oxygens_on_Si": 0.3, "share_of_its_oxygens_on_Hf": 0.7}, "Ge": {"effective_coordination_number": 4.06, "oxygen_bond_angstrom": 1.769, "share_of_its_oxygens_on_Si": 0.43, "share_of_its_oxygens_on_Hf": 0.48}}, "Si_O_Si_bridges": 41, "oxygens_on_one_Si": 14, "O_O_bonds": 0}, "structure_from_the_learned_potentials": {"cell_angstrom": [10.5, 10.5, 29.0], "elements": "O O O O O O O O O O Si O O Si O Si O Si Si Si O O Si O Si Si O O O O O O O O O Si Si Si Si O O O O Si Si Si Si O O O O O O Si O Si Si Si O Si Si O O O Si O O O O O O O Hf O O Hf O O O Hf Hf O Hf O Hf Hf Hf Hf O Hf O O Hf O O O Hf Hf Hf O O O O O O O O O O O O Hf Hf O Hf Hf O O O Hf O O Hf O O O O O Hf O O O O O O Hf O O Hf O O O O Hf O Ge O Ge O O O O Ge Gd Gd O O O O O Ge O Ge O Ge O O", "tags": "00000010100110011001011100111000000101111111001101010010101110101011111111121122221111221121212211222221111222121122121111112121212212212211222211111111111111111111111", "positions_angstrom": [[5.554, 1.892, 6.132], [6.562, 4.452, 5.624], [10.26, 9.547, 7.569], [0.335, 1.472, 8.688], [4.855, 10.169, 7.496], [3.696, 0.195, 5.156], [5.594, 4.357, 11.973], [0.95, 10.071, 5.242], [4.015, 9.274, 14.738], [6.982, 8.707, 7.597], [5.445, 3.518, 6.426], [5.114, 7.686, 16.39], [8.041, 7.074, 16.119], [2.313, 3.588, 6.06], [0.058, 5.784, 7.835], [3.563, 7.162, 9.6], [8.345, 4.372, 12.148], [0.138, 5.9, 6.22], [1.889, 1.726, 8.292], [6.524, 7.218, 15.495], [4.656, 7.613, 8.401], [2.152, 6.59, 9.029], [3.584, 7.951, 15.644], [7.423, 3.536, 9.874], [2.177, 0.62, 5.616], [10.296, 10.442, 8.898], [3.688, 1.906, 13.766], [5.002, 1.208, 11.042], [5.956, 0.488, 14.236], [8.821, 9.131, 5.538], [3.919, 3.954, 5.968], [5.776, 3.847, 8.016], [0.394, 7.495, 5.87], [2.238, 0.575, 7.224], [6.264, 9.827, 5.356], [5.419, 9.476, 13.918], [7.304, 8.705, 5.984], [3.474, 1.662, 10.918], [0.613, 6.116, 9.295], [6.238, 2.915, 14.591], [9.016, 0.006, 9.866], [4.047, 5.896, 10.529], [5.157, 9.375, 12.337], [3.988, 4.701, 11.65], [7.601, 5.665, 6.066], [6.919, 4.729, 8.82], [5.816, 10.328, 11.195], [6.524, 8.398, 14.377], [7.612, 5.646, 7.688], [2.918, 5.213, 12.765], [9.173, 5.46, 5.619], [7.247, 0.32, 11.734], [2.057, 3.175, 7.607], [10.387, 9.056, 6.026], [1.022, 9.81, 9.798], [5.102, 0.3, 6.012], [5.031, 1.786, 14.621], [5.566, 8.991, 8.362], [0.355, 4.823, 10.302], [2.058, 9.524, 10.988], [8.809, 10.457, 11.498], [7.103, 7.134, 5.529], [6.195, 5.788, 14.8], [1.957, 2.213, 5.193], [7.025, 4.502, 11.17], [1.336, 4.87, 5.71], [3.254, 8.561, 10.413], [9.569, 0.97, 12.476], [3.333, 3.236, 11.283], [10.279, 7.339, 9.971], [3.008, 1.567, 9.399], [5.913, 9.492, 9.842], [6.788, 0.487, 19.634], [2.372, 3.838, 15.129], [8.595, 9.842, 19.646], [1.422, 7.314, 22.312], [6.636, 6.967, 18.337], [0.086, 4.499, 17.671], [8.422, 5.949, 23.788], [10.172, 4.649, 23.417], [4.924, 2.065, 22.315], [4.924, 5.946, 23.784], [10.116, 5.729, 19.678], [1.481, 9.803, 19.635], [1.657, 2.388, 14.069], [9.761, 5.624, 16.288], [6.67, 9.898, 23.414], [6.675, 4.653, 23.415], [10.247, 6.998, 17.907], [1.46, 8.281, 18.252], [6.671, 8.426, 22.022], [1.32, 4.56, 20.02], [1.421, 2.064, 22.316], [3.012, 1.734, 18.148], [1.421, 8.754, 23.837], [8.42, 0.696, 23.792], [5.077, 8.268, 18.593], [1.407, 3.216, 18.561], [10.17, 9.9, 23.415], [3.173, 3.175, 22.031], [10.172, 3.176, 22.029], [8.419, 8.755, 23.834], [4.926, 3.506, 23.841], [4.899, 9.768, 20.009], [1.806, 0.724, 15.728], [1.409, 1.864, 20.185], [8.849, 0.343, 15.701], [4.919, 0.696, 23.787], [10.172, 8.425, 22.025], [3.172, 8.427, 22.025], [6.477, 1.843, 18.288], [8.422, 7.314, 22.31], [3.207, 5.698, 19.712], [1.364, 7.088, 20.052], [4.921, 7.314, 22.31], [3.173, 4.649, 23.417], [5.101, 4.534, 19.737], [1.423, 5.945, 23.785], [3.53, 9.784, 17.828], [6.834, 5.646, 19.772], [5.904, 4.278, 17.13], [3.249, 7.184, 18.353], [3.231, 0.39, 19.816], [0.008, 2.129, 15.157], [8.423, 3.506, 23.842], [8.53, 7.08, 20.177], [10.169, 5.897, 21.829], [8.442, 4.204, 15.528], [8.422, 2.063, 22.317], [4.735, 1.858, 20.177], [1.422, 3.503, 23.844], [3.165, 0.648, 21.83], [3.101, 4.25, 18.216], [3.172, 5.898, 21.831], [10.168, 0.647, 21.832], [4.912, 3.028, 18.404], [4.922, 8.754, 23.838], [6.669, 0.648, 21.831], [10.127, 0.594, 19.711], [4.905, 7.025, 20.242], [1.419, 0.695, 23.789], [6.674, 5.898, 21.827], [6.675, 3.176, 22.028], [3.171, 9.901, 23.415], [6.557, 9.58, 18.097], [10.118, 4.71, 11.909], [0.694, 5.906, 14.996], [10.401, 0.686, 16.442], [2.545, 0.478, 11.643], [8.464, 4.634, 19.409], [1.276, 8.647, 12.122], [8.508, 1.744, 20.227], [10.293, 7.812, 11.66], [8.553, 1.836, 14.204], [8.396, 8.401, 18.076], [3.491, 6.594, 14.799], [0.491, 3.542, 12.863], [10.478, 9.67, 17.497], [4.574, 1.599, 16.188], [10.169, 6.338, 12.577], [3.22, 0.615, 16.745], [8.981, 8.888, 11.958], [6.685, 4.324, 15.624], [6.768, 5.764, 10.118], [2.288, 5.432, 14.412], [0.04, 1.688, 17.932], [2.175, 8.254, 16.31]]}, "structure_after_r2SCAN": {"cell_angstrom": [10.5, 10.5, 29.0], "elements": "O O O O O O O O O O Si O O Si O Si O Si Si Si O O Si O Si Si O O O O O O O O O Si Si Si Si O O O O Si Si Si Si O O O O O O Si O Si Si Si O Si Si O O O Si O O O O O O O Hf O O Hf O O O Hf Hf O Hf O Hf Hf Hf Hf O Hf O O Hf O O O Hf Hf Hf O O O O O O O O O O O O Hf Hf O Hf Hf O O O Hf O O Hf O O O O O Hf O O O O O O Hf O O Hf O O O O Hf O Ge O Ge O O O O Ge Gd Gd O O O O O Ge O Ge O Ge O O", "tags": "00000010100110011001011100111000000101111111001101010010101110101011111111121122221111221121212211222221111222121122121111112121212212212211222211111111111111111111111", "positions_angstrom": [[5.554, 1.892, 6.132], [6.562, 4.452, 5.624], [10.26, 9.547, 7.569], [0.335, 1.472, 8.688], [4.855, 10.169, 7.496], [3.696, 0.195, 5.156], [5.675, 4.376, 11.977], [0.95, 10.071, 5.242], [4.504, 9.643, 14.844], [6.982, 8.707, 7.597], [5.445, 3.518, 6.426], [5.647, 7.942, 16.331], [8.521, 7.521, 16.059], [2.313, 3.588, 6.06], [0.058, 5.784, 7.835], [3.582, 7.168, 9.628], [8.44, 4.427, 12.111], [0.138, 5.9, 6.22], [1.889, 1.726, 8.292], [7.03, 7.57, 15.386], [4.656, 7.613, 8.401], [2.201, 6.564, 9.018], [4.121, 8.251, 15.645], [7.481, 3.554, 9.858], [2.177, 0.62, 5.616], [10.296, 10.442, 8.898], [4.209, 2.424, 13.835], [5.047, 1.281, 10.934], [6.394, 0.847, 14.032], [8.821, 9.131, 5.538], [3.919, 3.954, 5.968], [5.776, 3.847, 8.016], [0.394, 7.495, 5.87], [2.238, 0.575, 7.224], [6.264, 9.827, 5.356], [5.809, 9.825, 13.886], [7.304, 8.705, 5.984], [3.506, 1.694, 10.915], [0.654, 6.119, 9.29], [6.858, 3.26, 14.531], [9.026, -0.022, 9.844], [4.025, 5.946, 10.654], [5.291, 9.551, 12.376], [4.067, 4.712, 11.731], [7.601, 5.665, 6.066], [6.919, 4.729, 8.82], [5.873, 10.414, 11.138], [6.977, 8.791, 14.303], [7.612, 5.646, 7.688], [3.054, 5.064, 12.997], [9.173, 5.46, 5.619], [7.313, 0.417, 11.594], [2.057, 3.175, 7.607], [10.387, 9.056, 6.026], [1.049, 9.842, 9.801], [5.102, 0.3, 6.012], [5.609, 2.172, 14.581], [5.566, 8.991, 8.362], [0.44, 4.84, 10.309], [2.089, 9.552, 10.996], [8.852, 10.464, 11.479], [7.103, 7.134, 5.529], [6.782, 6.152, 14.63], [1.957, 2.213, 5.193], [7.099, 4.519, 11.166], [1.336, 4.87, 5.71], [3.266, 8.572, 10.414], [9.677, 0.948, 12.424], [3.361, 3.252, 11.376], [10.344, 7.349, 9.981], [2.99, 1.643, 9.416], [5.904, 9.502, 9.834], [7.432, 1.131, 19.628], [2.709, 4.299, 15.427], [9.259, 10.518, 19.392], [2.059, 7.94, 22.36], [7.309, 7.777, 18.358], [0.768, 5.012, 17.646], [9.059, 6.574, 23.836], [10.809, 5.275, 23.465], [5.562, 2.691, 22.363], [5.562, 6.571, 23.832], [10.729, 6.421, 19.721], [2.072, 10.442, 19.637], [2.23, 2.95, 14.146], [10.214, 6.102, 16.462], [7.307, 10.524, 23.462], [7.312, 5.278, 23.463], [10.803, 7.598, 17.93], [2.081, 8.849, 18.284], [7.308, 9.051, 22.07], [1.904, 5.204, 20.023], [2.058, 2.689, 22.364], [3.712, 2.334, 18.153], [2.058, 9.38, 23.885], [9.057, 1.322, 23.84], [5.683, 8.934, 18.621], [2.062, 3.832, 18.601], [10.807, 10.525, 23.463], [3.81, 3.8, 22.079], [10.81, 3.801, 22.077], [9.056, 9.38, 23.882], [5.563, 4.131, 23.89], [5.509, 10.426, 20.008], [2.462, 1.362, 15.759], [2.064, 2.49, 20.228], [9.319, 0.832, 15.961], [5.556, 1.322, 23.835], [10.809, 9.051, 22.073], [3.809, 9.052, 22.073], [7.137, 2.542, 18.372], [9.059, 7.939, 22.358], [3.861, 6.315, 19.785], [1.955, 7.73, 20.09], [5.558, 7.939, 22.358], [3.81, 5.275, 23.465], [5.815, 5.242, 19.71], [2.06, 6.57, 23.834], [4.013, 10.284, 17.835], [7.492, 6.456, 19.788], [6.239, 4.716, 16.918], [3.892, 7.805, 18.489], [3.831, 1.024, 19.87], [0.543, 2.424, 15.092], [9.06, 4.132, 23.89], [9.162, 7.666, 20.302], [10.806, 6.522, 21.878], [8.986, 4.658, 15.65], [9.059, 2.688, 22.365], [5.327, 2.502, 20.237], [2.059, 4.129, 23.893], [3.802, 1.273, 21.879], [3.744, 4.854, 18.347], [3.809, 6.524, 21.879], [10.805, 1.273, 21.88], [5.554, 3.692, 18.516], [5.559, 9.379, 23.886], [7.306, 1.273, 21.879], [10.76, 1.221, 19.799], [5.589, 7.692, 20.289], [2.056, 1.32, 23.837], [7.311, 6.523, 21.875], [7.312, 3.802, 22.076], [3.808, 10.526, 23.463], [7.06, 10.319, 18.028], [10.231, 4.756, 11.932], [1.042, 6.378, 15.024], [11.031, 1.213, 16.485], [2.651, 0.476, 11.632], [9.058, 5.47, 19.085], [1.301, 8.696, 12.136], [9.14, 2.346, 20.283], [10.33, 7.839, 11.678], [9.07, 2.135, 14.147], [8.991, 9.337, 17.55], [3.924, 6.992, 14.613], [0.552, 3.612, 12.943], [11.26, 10.131, 17.293], [5.308, 1.888, 16.153], [10.255, 6.377, 12.617], [3.857, 1.167, 16.783], [8.985, 8.891, 11.932], [7.244, 4.72, 15.554], [6.786, 5.774, 10.114], [2.64, 5.848, 14.582], [0.726, 2.205, 17.982], [2.746, 8.433, 16.387]]}, "run_times": ["melt and quench of 2 cells with the learned potential PET-MAD, 64 runs (167 atoms): 2,115 to 6,260 s each on 4 vCPUs (AMD EPYC, Intel Xeon).", "r²SCAN relaxation in VASP, 127 runs (167 atoms): 898 to 16,058 s each on 16 vCPUs (AMD EPYC, Intel Xeon).", "HSE06 single point in VASP, 4 runs (167 atoms): 1,691 to 2,529 s each on 16 vCPUs (AMD EPYC).", "r²SCAN relaxation in VASP, with no result as it passed its time limit: 24,004 s on 16 vCPUs (AMD EPYC)."]}